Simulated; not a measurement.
{"material": "amorphous Al₁O₁.₀₉N₀.₂₇ on SiGe", "family": "amorphous insulators on silicon, germanium and other cubic channels", "design": {"channel": "SiGe", "host": "Al", "guest": null, "share": 0.2, "nitrogen": 0.2}, "what": "one periodic stack of amorphous Al₁O₁.₀₉N₀.₂₇ and SiGe(001), with two interfaces", "formula": "Al64Ge44N20O82Si44", "method": "A stack is periodic, with two abrupt interfaces on SiGe(001), and has no native oxide, interlayer, hydrogen or fixed charge. The insulator has just enough extra anions to take the electrons of the faces' cut bonds. The channel is an unstrained, ordered cell of eight atoms, and not a random alloy. The insulator was melted and quenched between the faces by the learned potential PET-MAD, with every mass set to 25 u, under restraints that keep the channel whole, its back bonds free of anions, the anions apart and the film unpolarised. Then r²SCAN relaxed it for up to about eight steps at one k-point, with the channel's inner planes held, and lined up the two sides by the potentials at their atoms. The insulator's edges are medians over 6 cells of the glass alone, which PET-MAD quenched and r²SCAN relaxed. They are from PBE0 with 1/ε∞ of exact exchange, in one snapshot of PET-MAD's zero-point and 300 K vibrations. The channel's edges are HSE06's at r²SCAN's lattice, with the valence edge raised as spin–orbit coupling raises r²SCAN's. The code is our DFT code, but for the channel's lattice and spin–orbit shift and the glass's ε∞, which are VASP's.", "check_against_measurements": {"summary": "This method failed its check, against internal photoemission from one group on 12 channels and photoemission from seven groups on silicon. Between channels, a change in the insulator's conduction edge over the channel's valence edge was 0.68 eV off (root mean square), where 0.5 was allowed and predicting no change gives 0.70. A change of insulator was 0.69 eV off for electrons, against 0.64, and 0.87 for holes, against 0.92. Without silica, both were about twice as far off as predicting no change. Against internal photoemission, the conduction edges of insulators other than silica lay 0.5 eV too low on silicon, on average, and 0.5 eV too high on germanium. Barriers for holes were 0.7 eV too high on average, and Al₂O₃'s and HfO₂'s on silicon 0.9 to 2.3 eV too high. Nine of the alloy channels weren't compared, SiGe among them. The channel's gap, which the barrier for electrons subtracts, is unchecked, as are the density, the permittivity and the bonds.", "properties": {}}, "caveats": ["The potential feels no long-range field, and it sets where the ions near the interface end up, and so the interface's dipole. Melting eight pairs again in r²SCAN moved their mean barriers by up to 0.7 eV, and the standard errors leave that out.", "A stack has a gap if r²SCAN gives it over 0.3 eV at its one k-point. The others are averaged in, and the mean is unsound if they are the majority.", "By our own rule, a cell is partly crystallised if its cations' strongest Bragg peak is over half a perfect crystal's. Glassy ones have 0.15 to 0.4 of it, and some lie between.", "The hybrid's gaps of these glasses can miss those of real films by about 2 eV either way. Silica's is 9.9 eV against a measured 8.9 (Afanas'ev and Stesmans, 2000)."], "this_stack": {"electron_barrier_ev": 1.384, "hole_barrier_ev": 3.652, "r2scan_gap_at_one_k_point_ev": 0.58}, "mean_of_all_stacks": {"electron_barrier_ev": 2.068, "hole_barrier_ev": 2.974, "percent_with_a_gap": 70.0}, "partly_crystallised": false, "strongest_bragg_peak_of_the_cations": 0.157, "mean_atom_of_the_channel_faces": {"bonds_to_insulator_anions": 1.938, "bonds_to_insulator_cations": 0.25, "bonds_along_the_face": 0.0, "share_with_under_four_bonds": 0.125}, "largest_force_left_ev_angstrom": 0.112, "quench_ps": 13.8, "structure_from_learned_potential": {"lattice_angstrom": [[11.106, 0.0, 0.0], [0.0, 11.106, 0.0], [0.0, 0.0, 31.438]], "sites_fractional": [["Si", 0.981, 0.9611, 0.4491], ["Ge", 0.2621, 0.2515, 0.4451], ["Si", 0.9779, 0.483, 0.4431], ["Ge", 0.2987, 0.7826, 0.448], ["Si", 0.4841, 0.9991, 0.4355], ["Ge", 0.7914, 0.2532, 0.4638], ["Si", 0.4819, 0.4808, 0.4364], ["Ge", 0.7745, 0.769, 0.4295], ["Si", 0.1184, 0.3715, 0.4018], ["Ge", 0.3708, 0.1278, 0.3924], ["Si", 0.1263, 0.8706, 0.4032], ["Ge", 0.3801, 0.6297, 0.3972], ["Si", 0.6314, 0.3595, 0.4046], ["Ge", 0.8872, 0.1154, 0.4044], ["Si", 0.6244, 0.8877, 0.3937], ["Ge", 0.8802, 0.6117, 0.3929], ["Si", 0.003, 0.2462, 0.3564], ["Ge", 0.2394, 0.9968, 0.3536], ["Si", 0.0088, 0.7469, 0.3547], ["Ge", 0.2431, 0.4997, 0.3557], ["Si", 0.5076, 0.2508, 0.3542], ["Ge", 0.7529, 0.0111, 0.3534], ["Si", 0.5063, 0.7526, 0.3529], ["Ge", 0.7391, 0.4918, 0.3542], ["Si", 0.1223, 0.125, 0.3091], ["Ge", 0.3778, 0.375, 0.3091], ["Si", 0.1223, 0.625, 0.3091], ["Ge", 0.3778, 0.875, 0.3091], ["Si", 0.6223, 0.125, 0.3091], ["Ge", 0.8778, 0.375, 0.3091], ["Si", 0.6223, 0.625, 0.3091], ["Ge", 0.8778, 0.875, 0.3091], ["Si", 0.0027, 0.0, 0.265], ["Ge", 0.2472, 0.25, 0.265], ["Si", 0.0027, 0.5, 0.265], ["Ge", 0.2472, 0.75, 0.265], ["Si", 0.5027, 0.0, 0.265], ["Ge", 0.7472, 0.25, 0.265], ["Si", 0.5027, 0.5, 0.265], ["Ge", 0.7472, 0.75, 0.265], ["Si", 0.1223, 0.375, 0.2208], ["Ge", 0.3778, 0.125, 0.2208], ["Si", 0.1223, 0.875, 0.2208], ["Ge", 0.3778, 0.625, 0.2208], ["Si", 0.6223, 0.375, 0.2208], ["Ge", 0.8778, 0.125, 0.2208], ["Si", 0.6223, 0.875, 0.2208], ["Ge", 0.8778, 0.625, 0.2208], ["Si", 0.0027, 0.25, 0.1766], ["Ge", 0.2472, 0.0, 0.1766], ["Si", 0.0027, 0.75, 0.1766], ["Ge", 0.2472, 0.5, 0.1766], ["Si", 0.5027, 0.25, 0.1766], ["Ge", 0.7472, 0.0, 0.1766], ["Si", 0.5027, 0.75, 0.1766], ["Ge", 0.7472, 0.5, 0.1766], ["Si", 0.1223, 0.125, 0.1325], ["Ge", 0.3778, 0.375, 0.1325], ["Si", 0.1223, 0.625, 0.1325], ["Ge", 0.3778, 0.875, 0.1325], ["Si", 0.6223, 0.125, 0.1325], ["Ge", 0.8778, 0.375, 0.1325], ["Si", 0.6223, 0.625, 0.1325], ["Ge", 0.8778, 0.875, 0.1325], ["Si", 0.0032, 0.0038, 0.0888], ["Ge", 0.2475, 0.2469, 0.0863], ["Si", 0.9961, 0.5047, 0.0906], ["Ge", 0.2602, 0.7467, 0.0892], ["Si", 0.4984, 0.0051, 0.087], ["Ge", 0.7495, 0.2527, 0.0843], ["Si", 0.508, 0.5006, 0.0848], ["Ge", 0.7452, 0.75, 0.0863], ["Si", 0.1164, 0.3824, 0.0487], ["Ge", 0.3885, 0.1365, 0.0374], ["Si", 0.1356, 0.8804, 0.0503], ["Ge", 0.4041, 0.6462, 0.0407], ["Si", 0.6195, 0.3758, 0.0356], ["Ge", 0.9041, 0.1408, 0.0407], ["Si", 0.6221, 0.8837, 0.0436], ["Ge", 0.8813, 0.6266, 0.0425], ["Si", 0.9974, 0.3055, 0.992], ["Ge", 0.2424, 0.0111, 0.9995], ["Si", 0.0385, 0.7393, 0.0095], ["Ge", 0.2395, 0.5273, 0.0146], ["Si", 0.5265, 0.229, 0.9845], ["Ge", 0.7385, 0.034, 0.0064], ["Si", 0.5254, 0.7755, 0.9878], ["Ge", 0.7749, 0.4867, 0.9932], ["O", 0.0421, 0.2197, 0.5517], ["O", 0.9223, 0.67, 0.6205], ["N", 0.4457, 0.1442, 0.6285], ["O", 0.3688, 0.5308, 0.5517], ["Al", 0.2188, 0.0432, 0.7945], ["Al", 0.7324, 0.9179, 0.6522], ["O", 0.5179, 0.5351, 0.4849], ["Al", 0.342, 0.4756, 0.8418], ["Al", 0.6189, 0.9327, 0.7317], ["O", 0.0404, 0.0415, 0.4852], ["O", 0.6774, 0.9287, 0.5125], ["O", 0.1986, 0.0471, 0.9485], ["N", 0.4592, 0.2747, 0.9394], ["O", 0.6452, 0.6409, 0.7877], ["Al", 0.9004, 0.6177, 0.9025], ["Al", 0.7482, 0.0214, 0.5524], ["Al", 0.1952, 0.7115, 0.6395], ["O", 0.8725, 0.9128, 0.5552], ["O", 0.6484, 0.6761, 0.8766], ["O", 0.2553, 0.7474, 0.6931], ["Al", 0.906, 0.8697, 0.7466], ["Al", 0.78, 0.624, 0.7609], ["Al", 0.4576, 0.3914, 0.7135], ["Al", 0.6272, 0.6266, 0.5168], ["Al", 0.1551, 0.7144, 0.8805], ["Al", 0.4241, 0.4255, 0.5142], ["Al", 0.0309, 0.9671, 0.6696], ["Al", 0.0224, 0.5732, 0.5868], ["Al", 0.6433, 0.7817, 0.5876], ["O", 0.0661, 0.3034, 0.6715], ["Al", 0.1384, 0.4619, 0.9229], ["Al", 0.4681, 0.2084, 0.8857], ["O", 0.4594, 0.848, 0.9497], ["Al", 0.3637, 0.1938, 0.7508], ["N", 0.4204, 0.8837, 0.4651], ["Al", 0.9273, 0.2217, 0.667], ["O", 0.8523, 0.2481, 0.6183], ["Al", 0.1581, 0.5195, 0.7749], ["N", 0.4824, 0.5663, 0.7141], ["O", 0.4125, 0.0913, 0.7089], ["O", 0.631, 0.6874, 0.971], ["O", 0.7401, 0.6192, 0.7084], ["N", 0.4801, 0.286, 0.5378], ["Al", 0.8979, 0.4011, 0.7261], ["N", 0.2636, 0.1802, 0.4961], ["O", 0.9863, 0.2812, 0.7509], ["Al", 0.6427, 0.5571, 0.838], ["O", 0.8913, 0.7299, 0.7728], ["Al", 0.49, 0.008, 0.5996], ["Al", 0.8736, 0.3417, 0.9196], ["O", 0.2332, 0.8872, 0.7786], ["Al", 0.4564, 0.2849, 0.599], ["Al", 0.5529, 0.3137, 0.8149], ["O", 0.9343, 0.5144, 0.6861], ["N", 0.6823, 0.749, 0.6442], ["Al", 0.4843, 0.0265, 0.8277], ["O", 0.0348, 0.8584, 0.7127], ["Al", 0.3216, 0.0661, 0.6599], ["N", 0.7881, 0.5075, 0.9321], ["Al", 0.6348, 0.5926, 0.9261], ["Al", 0.7754, 0.5386, 0.5759], ["O", 0.1336, 0.6369, 0.9956], ["O", 0.3156, 0.3097, 0.7119], ["Al", 0.6062, 0.6798, 0.6889], ["Al", 0.9286, 0.1338, 0.7605], ["N", 0.0334, 0.34, 0.9415], ["O", 0.1216, 0.673, 0.7674], ["Al", 0.4205, 0.1456, 0.5119], ["Al", 0.6991, 0.0737, 0.9224], ["O", 0.4984, 0.5249, 0.9219], ["O", 0.6029, 0.979, 0.7853], ["O", 0.2684, 0.4377, 0.8897], ["Al", 0.1615, 0.9864, 0.8979], ["O", 0.809, 0.3082, 0.6929], ["N", 0.6328, 0.9528, 0.8858], ["O", 0.0289, 0.7147, 0.5545], ["O", 0.6706, 0.4716, 0.5398], ["O", 0.8431, 0.769, 0.9095], ["N", 0.6516, 0.958, 0.5988], ["O", 0.7389, 0.4984, 0.6307], ["O", 0.1682, 0.0476, 0.6656], ["Al", 0.2517, 0.4797, 0.5891], ["Al", 0.9158, 0.8904, 0.9344], ["O", 0.8161, 0.1502, 0.8042], ["Al", 0.149, 0.2867, 0.7233], ["Al", 0.7138, 0.3437, 0.6465], ["O", 0.3731, 0.392, 0.46], ["O", 0.0464, 0.5812, 0.4717], ["Al", 0.91, 0.2845, 0.5651], ["O", 0.195, 0.1606, 0.7561], ["Al", 0.365, 0.6904, 0.5468], ["Al", 0.081, 0.467, 0.6728], ["N", 0.0622, 0.6, 0.9066], ["O", 0.6377, 0.0315, 0.6859], ["O", 0.1402, 0.5162, 0.5503], ["O", 0.5248, 0.0988, 0.4713], ["Al", 0.4652, 0.9139, 0.8982], ["O", 0.4073, 0.0606, 0.883], ["Al", 0.3209, 0.7842, 0.8175], ["O", 0.9131, 0.4551, 0.5723], ["O", 0.7772, 0.2069, 0.9047], ["Al", 0.3949, 0.7153, 0.7169], ["O", 0.0457, 0.7857, 0.8414], ["O", 0.4854, 0.5376, 0.8263], ["O", 0.9709, 0.9855, 0.7804], ["O", 0.8031, 0.9843, 0.9543], ["O", 0.9019, 0.3417, 0.8622], ["Al", 0.8851, 0.4537, 0.824], ["O", 0.3714, 0.0935, 0.7964], ["O", 0.1829, 0.9989, 0.5579], ["N", 0.7509, 0.6912, 0.555], ["N", 0.6262, 0.1173, 0.9739], ["O", 0.526, 0.8078, 0.7125], ["Al", 0.7276, 0.8196, 0.8747], ["N", 0.8839, 0.8513, 0.464], ["O", 0.3858, 0.7134, 0.7722], ["O", 0.8603, 0.6023, 0.8453], ["O", 0.1355, 0.0327, 0.8417], ["O", 0.768, 0.8843, 0.7216], ["O", 0.0036, 0.8271, 0.9717], ["Al", 0.8197, 0.6144, 0.6588], ["Al", 0.9965, 0.6651, 0.8099], ["Al", 0.4921, 0.5962, 0.7751], ["O", 0.8904, 0.3868, 0.468], ["O", 0.8417, 0.4803, 0.7688], ["O", 0.3361, 0.3727, 0.6136], ["Al", 0.9869, 0.9382, 0.8389], ["O", 0.1034, 0.8438, 0.6266], ["O", 0.4897, 0.3034, 0.7625], ["Al", 0.1617, 0.7981, 0.7384], ["Al", 0.7115, 0.0319, 0.8246], ["O", 0.2673, 0.6556, 0.8451], ["Al", 0.5354, 0.1529, 0.6774], ["O", 0.4269, 0.3261, 0.8499], ["N", 0.6918, 0.4007, 0.8304], ["Al", 0.5192, 0.8938, 0.5137], ["O", 0.2584, 0.7127, 0.5022], ["N", 0.1479, 0.5558, 0.6308], ["O", 0.4516, 0.0141, 0.545], ["O", 0.8942, 0.923, 0.64], ["O", 0.0374, 0.5068, 0.8108], ["O", 0.2635, 0.4583, 0.9644], ["Al", 0.6444, 0.3128, 0.5467], ["O", 0.232, 0.8475, 0.8946], ["N", 0.5165, 0.7489, 0.5449], ["Al", 0.7997, 0.8116, 0.5143], ["O", 0.8183, 0.9111, 0.8371], ["O", 0.4337, 0.8715, 0.842], ["Al", 0.9514, 0.8194, 0.5946], ["O", 0.7033, 0.7062, 0.476], ["O", 0.6199, 0.3062, 0.6026], ["O", 0.5706, 0.311, 0.6821], ["O", 0.849, 0.3364, 0.9875], ["Al", 0.7612, 0.2569, 0.8489], ["Al", 0.2312, 0.9033, 0.5947], ["Al", 0.1169, 0.6404, 0.5152], ["N", 0.7728, 0.2117, 0.5301], ["N", 0.5993, 0.1642, 0.8424], ["Al", 0.1288, 0.1132, 0.5249], ["O", 0.9425, 0.0915, 0.7009], ["O", 0.2921, 0.4598, 0.7897], ["O", 0.2796, 0.7427, 0.5911], ["Al", 0.3873, 0.4218, 0.9297], ["O", 0.1316, 0.451, 0.7257], ["O", 0.3606, 0.9353, 0.6269], ["O", 0.9986, 0.9686, 0.8965]]}, "structure_after_r2scan": {"lattice_angstrom": [[11.106, 0.0, 0.0], [0.0, 11.106, 0.0], [0.0, 0.0, 31.438]], "sites_fractional": [["Si", 0.9795, 0.9554, 0.4493], ["Ge", 0.2586, 0.2462, 0.4442], ["Si", 0.9778, 0.4809, 0.4414], ["Ge", 0.2956, 0.7765, 0.4473], ["Si", 0.482, 0.9933, 0.4352], ["Ge", 0.7915, 0.2536, 0.4628], ["Si", 0.4777, 0.4758, 0.4361], ["Ge", 0.772, 0.7645, 0.4293], ["Si", 0.1174, 0.3672, 0.4015], ["Ge", 0.3701, 0.1246, 0.3922], ["Si", 0.1259, 0.867, 0.4037], ["Ge", 0.3792, 0.6266, 0.3969], ["Si", 0.6297, 0.3565, 0.4053], ["Ge", 0.8864, 0.111, 0.4051], ["Si", 0.6245, 0.8848, 0.3944], ["Ge", 0.8789, 0.611, 0.3922], ["Si", 0.0001, 0.2441, 0.356], ["Ge", 0.2375, 0.9937, 0.3533], ["Si", 0.0079, 0.7463, 0.3542], ["Ge", 0.2419, 0.497, 0.3552], ["Si", 0.5063, 0.2486, 0.354], ["Ge", 0.7511, 0.0093, 0.3532], ["Si", 0.5053, 0.752, 0.3528], ["Ge", 0.7379, 0.4896, 0.3538], ["Si", 0.1223, 0.125, 0.3091], ["Ge", 0.3778, 0.375, 0.3091], ["Si", 0.1223, 0.625, 0.3091], ["Ge", 0.3778, 0.875, 0.3091], ["Si", 0.6223, 0.125, 0.3091], ["Ge", 0.8778, 0.375, 0.3091], ["Si", 0.6223, 0.625, 0.3091], ["Ge", 0.8778, 0.875, 0.3091], ["Si", 0.0027, 0.0, 0.265], ["Ge", 0.2472, 0.25, 0.265], ["Si", 0.0027, 0.5, 0.265], ["Ge", 0.2472, 0.75, 0.265], ["Si", 0.5027, 0.0, 0.265], ["Ge", 0.7472, 0.25, 0.265], ["Si", 0.5027, 0.5, 0.265], ["Ge", 0.7472, 0.75, 0.265], ["Si", 0.1223, 0.375, 0.2208], ["Ge", 0.3778, 0.125, 0.2208], ["Si", 0.1223, 0.875, 0.2208], ["Ge", 0.3778, 0.625, 0.2208], ["Si", 0.6223, 0.375, 0.2208], ["Ge", 0.8778, 0.125, 0.2208], ["Si", 0.6223, 0.875, 0.2208], ["Ge", 0.8778, 0.625, 0.2208], ["Si", 0.0027, 0.25, 0.1766], ["Ge", 0.2472, 0.0, 0.1766], ["Si", 0.0027, 0.75, 0.1766], ["Ge", 0.2472, 0.5, 0.1766], ["Si", 0.5027, 0.25, 0.1766], ["Ge", 0.7472, 0.0, 0.1766], ["Si", 0.5027, 0.75, 0.1766], ["Ge", 0.7472, 0.5, 0.1766], ["Si", 0.1223, 0.125, 0.1325], ["Ge", 0.3778, 0.375, 0.1325], ["Si", 0.1223, 0.625, 0.1325], ["Ge", 0.3778, 0.875, 0.1325], ["Si", 0.6223, 0.125, 0.1325], ["Ge", 0.8778, 0.375, 0.1325], ["Si", 0.6223, 0.625, 0.1325], ["Ge", 0.8778, 0.875, 0.1325], ["Si", 0.0005, 0.0058, 0.089], ["Ge", 0.2449, 0.2477, 0.0867], ["Si", 0.9941, 0.5054, 0.0903], ["Ge", 0.2584, 0.7478, 0.0894], ["Si", 0.4959, 0.005, 0.0871], ["Ge", 0.748, 0.2537, 0.0844], ["Si", 0.5058, 0.5016, 0.0849], ["Ge", 0.7437, 0.7495, 0.0866], ["Si", 0.1119, 0.38, 0.0483], ["Ge", 0.3822, 0.1343, 0.0372], ["Si", 0.1282, 0.8776, 0.0511], ["Ge", 0.3984, 0.6442, 0.0401], ["Si", 0.6139, 0.3733, 0.0355], ["Ge", 0.8983, 0.1377, 0.0398], ["Si", 0.6181, 0.8812, 0.0438], ["Ge", 0.8767, 0.6253, 0.0419], ["Si", 0.9894, 0.3017, 0.9924], ["Ge", 0.2345, 0.0061, 0.9997], ["Si", 0.0335, 0.7379, 0.0095], ["Ge", 0.2332, 0.5262, 0.0148], ["Si", 0.5185, 0.2255, 0.985], ["Ge", 0.7318, 0.0307, 0.007], ["Si", 0.518, 0.7734, 0.9889], ["Ge", 0.7689, 0.4824, 0.9935], ["O", 0.0378, 0.2141, 0.5511], ["O", 0.9149, 0.6596, 0.6202], ["N", 0.4373, 0.1369, 0.628], ["O", 0.3619, 0.5244, 0.5512], ["Al", 0.2095, 0.0364, 0.7947], ["Al", 0.7255, 0.9074, 0.6537], ["O", 0.5127, 0.53, 0.4846], ["Al", 0.3315, 0.4687, 0.8422], ["Al", 0.6098, 0.9263, 0.7317], ["O", 0.036, 0.0345, 0.4862], ["O", 0.6726, 0.919, 0.5129], ["O", 0.1852, 0.0429, 0.9493], ["N", 0.4506, 0.2695, 0.9396], ["O", 0.6349, 0.6315, 0.7874], ["Al", 0.8898, 0.6115, 0.9025], ["Al", 0.7428, 0.0056, 0.5539], ["Al", 0.1872, 0.7027, 0.6393], ["O", 0.8679, 0.9017, 0.5555], ["O", 0.637, 0.6704, 0.8766], ["O", 0.2457, 0.739, 0.6931], ["Al", 0.8958, 0.8611, 0.7464], ["Al", 0.7699, 0.6145, 0.7607], ["Al", 0.4485, 0.3848, 0.7127], ["Al", 0.6222, 0.6209, 0.5165], ["Al", 0.1445, 0.7092, 0.881], ["Al", 0.4186, 0.4196, 0.514], ["Al", 0.022, 0.9586, 0.6698], ["Al", 0.016, 0.5641, 0.5861], ["Al", 0.6362, 0.7728, 0.5877], ["O", 0.058, 0.2958, 0.6715], ["Al", 0.1293, 0.4568, 0.9232], ["Al", 0.4594, 0.2032, 0.886], ["O", 0.4492, 0.847, 0.9511], ["Al", 0.3542, 0.1874, 0.7507], ["N", 0.4166, 0.8782, 0.4646], ["Al", 0.92, 0.2133, 0.6659], ["O", 0.848, 0.2389, 0.6167], ["Al", 0.1457, 0.5117, 0.7755], ["N", 0.4725, 0.56, 0.7138], ["O", 0.4024, 0.0855, 0.7085], ["O", 0.6213, 0.6856, 0.9703], ["O", 0.7311, 0.6115, 0.7082], ["N", 0.4745, 0.2795, 0.5372], ["Al", 0.8898, 0.3922, 0.7258], ["N", 0.2599, 0.1735, 0.4953], ["O", 0.9764, 0.2715, 0.7508], ["Al", 0.6304, 0.551, 0.8383], ["O", 0.8804, 0.7215, 0.7724], ["Al", 0.4831, 0.9998, 0.5998], ["Al", 0.8636, 0.3354, 0.9202], ["O", 0.224, 0.8805, 0.7786], ["Al", 0.4514, 0.277, 0.5985], ["Al", 0.5433, 0.3078, 0.8148], ["O", 0.9255, 0.5064, 0.6858], ["N", 0.6751, 0.7393, 0.6439], ["Al", 0.4747, 0.0208, 0.8281], ["O", 0.0258, 0.8504, 0.7129], ["Al", 0.3133, 0.0586, 0.6594], ["N", 0.7776, 0.503, 0.9324], ["Al", 0.6247, 0.588, 0.9266], ["Al", 0.769, 0.5316, 0.5757], ["O", 0.132, 0.6391, 0.9953], ["O", 0.3059, 0.3036, 0.7119], ["Al", 0.5976, 0.6724, 0.6887], ["Al", 0.9172, 0.1254, 0.7604], ["N", 0.0249, 0.3352, 0.9416], ["O", 0.1114, 0.6656, 0.7678], ["Al", 0.4163, 0.138, 0.5114], ["Al", 0.6893, 0.0675, 0.9233], ["O", 0.4892, 0.519, 0.9217], ["O", 0.5941, 0.9724, 0.7854], ["O", 0.2585, 0.4309, 0.8899], ["Al", 0.1483, 0.9808, 0.8985], ["O", 0.8019, 0.3003, 0.6916], ["N", 0.6224, 0.948, 0.8858], ["O", 0.0234, 0.7057, 0.5544], ["O", 0.6623, 0.4665, 0.5402], ["O", 0.8325, 0.7632, 0.9095], ["N", 0.6453, 0.9492, 0.5997], ["O", 0.7309, 0.4896, 0.6301], ["O", 0.1596, 0.0382, 0.6643], ["Al", 0.2456, 0.4721, 0.5888], ["Al", 0.9052, 0.8842, 0.9346], ["O", 0.8063, 0.1433, 0.8045], ["Al", 0.1394, 0.2795, 0.7236], ["Al", 0.7063, 0.3353, 0.6457], ["O", 0.3688, 0.3875, 0.4593], ["O", 0.0454, 0.5783, 0.4706], ["Al", 0.9048, 0.2785, 0.5636], ["O", 0.1863, 0.1537, 0.756], ["Al", 0.3589, 0.684, 0.5467], ["Al", 0.0727, 0.4594, 0.6728], ["N", 0.0514, 0.5938, 0.9065], ["O", 0.6282, 0.025, 0.6861], ["O", 0.1344, 0.5078, 0.5499], ["O", 0.5212, 0.092, 0.4713], ["Al", 0.4555, 0.9094, 0.8989], ["O", 0.3989, 0.0559, 0.8835], ["Al", 0.3119, 0.7776, 0.8174], ["O", 0.9065, 0.4477, 0.5716], ["O", 0.7665, 0.2007, 0.905], ["Al", 0.386, 0.7089, 0.7169], ["O", 0.0346, 0.7792, 0.8414], ["O", 0.4734, 0.5323, 0.8262], ["O", 0.9592, 0.9776, 0.7801], ["O", 0.7938, 0.9789, 0.9546], ["O", 0.89, 0.3362, 0.8627], ["Al", 0.8707, 0.4465, 0.8239], ["O", 0.3622, 0.0865, 0.7963], ["O", 0.1818, 0.9951, 0.5585], ["N", 0.7441, 0.6838, 0.5548], ["N", 0.6198, 0.1149, 0.9747], ["O", 0.5177, 0.8005, 0.7124], ["Al", 0.7168, 0.8138, 0.8749], ["N", 0.8803, 0.8464, 0.464], ["O", 0.3761, 0.7066, 0.7721], ["O", 0.8487, 0.5961, 0.8452], ["O", 0.1258, 0.0245, 0.8418], ["O", 0.759, 0.8766, 0.72], ["O", 0.9961, 0.8231, 0.9712], ["Al", 0.811, 0.6056, 0.6586], ["Al", 0.9844, 0.6576, 0.8105], ["Al", 0.4822, 0.5887, 0.7748], ["O", 0.8868, 0.389, 0.4668], ["O", 0.83, 0.4706, 0.7682], ["O", 0.3334, 0.3678, 0.6133], ["Al", 0.9758, 0.9314, 0.8389], ["O", 0.0961, 0.8343, 0.6263], ["O", 0.4807, 0.2973, 0.7622], ["Al", 0.1523, 0.7902, 0.7388], ["Al", 0.7016, 0.0258, 0.8252], ["O", 0.2572, 0.6514, 0.8456], ["Al", 0.5262, 0.146, 0.6772], ["O", 0.4182, 0.3202, 0.8503], ["N", 0.6816, 0.395, 0.8305], ["Al", 0.514, 0.8866, 0.5134], ["O", 0.2541, 0.7067, 0.502], ["N", 0.1413, 0.5465, 0.6305], ["O", 0.4486, 0.0075, 0.5449], ["O", 0.8869, 0.9122, 0.6402], ["O", 0.0237, 0.4994, 0.8105], ["O", 0.2546, 0.456, 0.9644], ["Al", 0.6389, 0.3075, 0.5455], ["O", 0.2186, 0.842, 0.8965], ["N", 0.5109, 0.7416, 0.5446], ["Al", 0.796, 0.802, 0.5138], ["O", 0.8075, 0.9042, 0.8371], ["O", 0.4224, 0.8663, 0.8426], ["Al", 0.9452, 0.8089, 0.595], ["O", 0.7023, 0.6976, 0.4757], ["O", 0.6159, 0.2943, 0.6015], ["O", 0.5619, 0.3045, 0.6811], ["O", 0.8411, 0.3319, 0.9865], ["Al", 0.7501, 0.2505, 0.8494], ["Al", 0.2242, 0.8964, 0.5952], ["Al", 0.1129, 0.6336, 0.5151], ["N", 0.7701, 0.216, 0.5261], ["N", 0.5896, 0.1587, 0.8421], ["Al", 0.1256, 0.1074, 0.5248], ["O", 0.9334, 0.0835, 0.7003], ["O", 0.2787, 0.4508, 0.7907], ["O", 0.2736, 0.7348, 0.5914], ["Al", 0.3775, 0.4163, 0.9301], ["O", 0.1197, 0.4432, 0.7262], ["O", 0.3544, 0.927, 0.6271], ["O", 0.9858, 0.9634, 0.8962]]}, "definitions": "The barrier for holes is the channel's valence edge less the insulator's, and that for electrons is the insulator's conduction edge less the channel's. By our own rule, the glass's valence edge passes over one filled level for every 20 anions, which in oxides usually puts it 0.2 to 0.7 eV under the highest, and with nitrogen can put it further. Its conduction edge passes over up to as many empty levels that are spread over fewer than ten atoms.", "run_times": ["r²SCAN and HSE06 on the channel's crystal in our DFT code (8 atoms): 40 s on 16 vCPUs (AMD EPYC).", "melt, quench and vibrations of the glass with PET-MAD, 6 runs (130 atoms): 1,934 to 3,005 s each on 4 vCPUs (AMD EPYC).", "r²SCAN relaxation of the glass in our DFT code, 6 runs (130 atoms): 76 to 394 s each on 16 vCPUs (AMD EPYC, Intel Xeon).", "levels of the glass in our DFT code, once with HSE06 and twice with dielectric-dependent PBE0, 6 runs (130 atoms): 138 to 437 s each on 16 vCPUs (AMD EPYC, Intel Xeon).", "melt and quench of the insulator on the channel with PET-MAD, 10 runs (254 atoms): 890 to 4,679 s each on 16 vCPUs (AMD EPYC, Intel Xeon).", "r²SCAN relaxation of the stack in our DFT code, 10 runs (254 atoms): 188 to 488 s each on 16 vCPUs (Intel Xeon)."]}